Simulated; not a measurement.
{"formula": "Na2SnO3", "space_group": "C2/c", "property": "large polarons", "method": {"name": "r²SCAN, by Fröhlich's model and Feynman's solution of it, from the band masses, the Born charges and the vibrations at Γ", "program": "dft", "known_error": "In our tests on six simple semiconductors and halides, the electrons' coupling lay within 20% of the value that follows from measurements in five (listed by Devreese, arXiv:cond-mat/0004497) and was half of it in CuCl (whose measured phonon we took from memory), and holes, edges of d or f bands and compounds of Pb, Bi or Po weren't tested."}, "notes": ["Spin–orbit coupling is left out. Where an edge is made of the levels of Sn, other than s levels, it can change that carrier's mass severalfold, and the other values change with the mass.", "Masses are in electron masses, at the polar phonons' energy from each band edge, and α is the Fröhlich coupling. The model leaves out short-range forces, which can trap a carrier whatever its α.", "Here k is in the reciprocal vectors of the cell that is given.", "The remaining notes are on the crystal's structure and ground state.", "The gap in r²SCAN is typically 20 to 30% too narrow, by our tests."], "structure": {"cell": {"a": 5.53, "b": 9.587, "c": 11.031, "beta": 99.8}, "sites": [["Na", "4c", 0.25, 0.25, 0], ["Na", "4e", 0, 0.5853, 0.25], ["Na", "8f", 0.2369, 0.4212, 0.4998], ["Sn", "4e", 0, 0.2511, 0.25], ["Sn", "4e", 0, 0.9184, 0.25], ["O", "8f", 0.0954, 0.0847, 0.1438], ["O", "8f", 0.1472, 0.4009, 0.1431], ["O", "8f", 0.1488, 0.2304, 0.6444]], "relaxed_in": "r²SCAN", "starting_structure": "a calculated one from the Materials Cloud three-dimensional crystals database, as copied in the data set Massive Atomic Diversity"}, "values": {"electron_frohlich_coupling": 1.74, "electron_polaron_binding_meV": 113, "electron_polaron_mass_m_e": 0.49, "hole_frohlich_coupling": null, "hole_polaron_binding_meV": null, "hole_polaron_mass_m_e": null, "mean_longitudinal_polar_phonon_meV": 63}, "ground_state": {"method": "r²SCAN", "program": "dft", "energy_above_hull_meV_per_atom": 0, "magnetic_order": "none"}, "notes_on_the_results": {"notes": ["ε∞ is 3.21 and ε₀ is 8.75, and 1/ε∞ − 1/ε₀, as a mean over directions, is 0.197. The longitudinal polar modes that screen most lie between 38 and 75 meV.", "Electrons, at Γ: the conductivity mass is 0.35, and α uses ⟨√m⟩² = 0.35. Summed over the polar modes, α is 1.74, and with a mean phonon of 63 meV the length √(ħ/2mω) is 13.1 Å. The polaron is bound by 113 meV, and its mass is 0.49.", "Holes, at the zone-boundary point k = (0, 1, 0): the conductivity mass is 2.6, and α uses ⟨√m⟩² = 13, over 2 bands. Summed over the polar modes, α is 10.38, and with a mean phonon of 64 meV the length √(ħ/2mω) is 2.2 Å. The polaron is bound by 911 meV, and its mass is 82. With the band's anisotropy, the coupling is taken to add to the polaron's mass as α = 8.01 would in a round band. The bands' mixing, which is left out, would make the polaron heavier. By direction and band, the masses run from about 5.3 to 81 or more, so one mass stands for them only roughly. The polaron's binding and mass are unsure, since so strongly coupled a carrier may well trap itself and hop, which a large polaron's model doesn't describe. None of these numbers for the holes counts as a value, since in some directions their band turns back short of the energy at which its mass is fitted, which can make the conductivity mass several times too light, and since in r²SCAN another valley at a point near k = (0.53, 0.32, 0.02), or a flat stretch of the band, lies within 0.05 eV of their edge, and the model leaves that out."]}, "run_times": {"this_property": ["r²SCAN DFPT Γ-point phonons, permittivity and Born charges with their ground state (24 atoms, 32 k-points, further k-points of its own for the field's response): 52 s on 16 vCPUs (AMD EPYC).", "r²SCAN single point with band energies, 4 runs (24 atoms, 32 k-points): from 8 s (bands at 51 k-points) to 13 s (bands at 105 k-points) on 16 vCPUs (AMD EPYC), summing to 43 s.", "r²SCAN single point with band energies (24 atoms, 32 k-points, bands at 17 k-points): 9 s on 4 vCPUs (AMD EPYC).", "Together these used 26 vCPU-minutes."]}}